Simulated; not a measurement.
{"formula": "Cs5Ac2F12", "space_group": "C2/m", "property": "Bader charges", "method": {"name": "r²SCAN, with Bader's analysis of the density", "program": "our DFT code", "known_error": "In our tests on over 100 crystals, our DFT code's and VASP's mean charges of an element differed by 0.01 e in the median, and by about 0.3 e at most, in perchlorates, where our DFT code's match a calculation with all the electrons."}, "notes": ["Sites are numbered by element in the order of the structure's list, and are given only where an element's atoms differ by 0.05 e or more.", "A Bader charge is not an oxidation state: in a salt it's usually smaller, and in an alloy it also counts how the atoms share the space.", "Our own script averages the atoms' charges, and gives any maximum of the density on a bond between two like atoms of a non-metal or metalloid to those atoms.", "Electrons between the atoms, as in an electride, count as an atom's unless the density has a maximum there.", "The values leave out spin–orbit coupling.", "The remaining notes are on the crystal's structure and ground state.", "r²SCAN can give a metal moments that are too large, or that the real one lacks, and can choose the wrong order."], "caution": "The crystal's structure or ground state is in some doubt; see the notes after the results.", "values": {"mean_charges_e": {"Cs": 0.92, "Ac": 2.47, "F": -0.8}, "charges_of_unlike_sites_e": {"F1": -0.79, "F2": -0.84, "F3": -0.8, "F4": -0.77}, "mean_basin_volumes_Å3": {"Cs": 36.6, "Ac": 20.6, "F": 17.4}}, "structure": {"cell": {"a": 15.102, "b": 8.68, "c": 7.209, "beta": 96.21}, "sites": [["Cs", "2a", 0, 0, 0], ["Cs", "4i", 0.2354, 0, 0.4885], ["Cs", "4i", 0.3645, 0, 0.9894], ["Ac", "4h", 0, 0.256, 0.5], ["F", "4i", 0.0615, 0, 0.6355], ["F", "4i", 0.4828, 0, 0.6872], ["F", "8j", 0.1042, 0.2101, 0.2674], ["F", "8j", 0.1425, 0.2947, 0.6896]], "relaxed_in": "r²SCAN", "starting_structure": "a calculated one from the Alexandria database"}, "ground_state": {"method": "r²SCAN", "program": "our DFT code", "energy_above_hull_meV_per_atom": 76, "magnetic_order": "ferromagnetic", "kind_of_order_is_decided_in_this_method": false}, "notes_on_the_results": {"notes": ["The basins leave out 8% of the cell, where the density is under 0.001 electrons per bohr³.", "The remaining notes are on the crystal's structure and ground state.", "The magnetic order is undecided, since a rougher run with opposed spins, which are slight within the atomic spheres, ended near or below parallel spins and wasn't followed up.", "The crystal's carriers and moments are those of holes in its anions' p bands. A functional without exact exchange spreads such holes too far, and so can a hybrid on the same symmetric structure. A real crystal would probably trap them, on single anions or in bonds between two, and not be a magnetic metal."]}, "run_times": {"this_property": ["Our DFT code, r²SCAN single point with Bader charges (19 atoms, 192 k-points, spin-polarised): 2.2 min on 16 vCPUs (Intel Xeon)."]}}